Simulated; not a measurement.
{"formula": "ZnTa2O6", "space_group": "Imm2", "property": "Bader charges", "method": {"name": "r²SCAN, with Bader's analysis of the density", "program": "our DFT code", "known_error": "In our tests on over 100 crystals, our DFT code's and VASP's mean charges of an element differed by 0.01 e in the median, and by about 0.3 e at most, in perchlorates, where our DFT code's match a calculation with all the electrons."}, "notes": ["Sites are numbered by element in the order of the structure's list, and are given only where an element's atoms differ by 0.05 e or more.", "A Bader charge is not an oxidation state: in a salt it's usually smaller, and in an alloy it also counts how the atoms share the space.", "Our own script averages the atoms' charges, and gives any maximum of the density on a bond between two like atoms of a non-metal or metalloid to those atoms.", "The values leave out spin–orbit coupling.", "The remaining notes are on the crystal's structure and ground state.", "In a wide-gap oxide of Ti, V, Nb, Ta, Mo or W, the gap in r²SCAN is typically 0 to 15% below the measured edge of absorption, by our tests."], "structure": {"cell": {"a": 5.625, "b": 7.483, "c": 5.152}, "sites": [["Zn", "2a", 0, 0, 0], ["Ta", "4d", 0, 0.2562, 0.4681], ["O", "2a", 0, 0, 0.6196], ["O", "2b", 0, 0.5, 0.352], ["O", "8e", 0.2277, 0.1842, 0.1815]], "relaxed_in": "r²SCAN", "starting_structure": "a calculated one from the Materials Project"}, "values": {"mean_charges_e": {"Zn": 1.37, "Ta": 3.06, "O": -1.25}, "charges_of_unlike_sites_e": {"O1": -1.29, "O2": -1.19, "O3": -1.25}, "mean_basin_volumes_Å3": {"Zn": 9.4, "Ta": 9.1, "O": 13.4}}, "ground_state": {"method": "r²SCAN", "program": "our DFT code", "energy_above_hull_meV_per_atom": 47, "magnetic_order": "none"}, "notes_on_the_results": {"notes": ["The remaining notes are on the crystal's structure and ground state.", "The crystal's relaxation began in space group Pmn2_1 with 18 atoms in the primitive cell, and ended within 0.03 Å of the higher symmetry of space group Imm2.", "The crystal lies 47 meV per atom above another structure of this formula, a measured one (COD 2002311) in space group Pbcn."]}, "run_times": {"this_property": ["Our DFT code, r²SCAN single point with Bader charges (9 atoms, 7×7×7 k-mesh): 21 s on 4 vCPUs (AMD EPYC)."]}}